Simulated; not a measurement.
{"formula": "BaSr(SeO4)2", "space_group": "R-3", "property": "electronic permittivity and Born charges", "method": {"name": "HSE06 perturbation theory, with the ions held, on the structure from r²SCAN", "program": "dft", "known_error": "In our tests of HSE06 on 19 crystals without moments, the electronic permittivity was typically 2% from the measured one, and at worst 35% too low."}, "notes": ["The indices and the reflectance, at normal incidence, hold well below the gap and above the vibrations, and the polarisability is by Clausius and Mossotti's relation. A single permittivity is a mean over directions, and the single index and the reflectance follow from the mean electronic permittivity. The principal indices are listed lowest first, and the birefringence is their spread.", "Tensors have x along a and y in the plane of a and b, and a Born tensor is that of the atom at its site's listed position, with a row for each direction of the field. An element's sites are numbered in the structure's order.", "The structure's stability wasn't tested in HSE06.", "The remaining notes are on the crystal's structure and ground state.", "The gap in r²SCAN is typically 20 to 30% too narrow, by our tests."], "values": {"electronic_permittivity": 2.72, "refractive_index": 1.65, "principal_refractive_indices": [1.628, 1.661, 1.661], "birefringence": 0.033, "reflectance_below_the_gap": 0.06, "electronic_polarisability_Å3_per_formula_unit": 16.5, "electronic_permittivity_tensor": [[2.76, 0, 0], [0, 2.76, 0], [0, 0, 2.65]], "born_charges_e": [{"site": "Ba", "mean": 2.61, "tensor": [[2.74, -0.1, 0], [0.1, 2.74, 0], [0, 0, 2.36]]}, {"site": "Sr", "mean": 2.67, "tensor": [[2.54, 0.28, 0], [-0.28, 2.54, 0], [0, 0, 2.92]]}, {"site": "Se", "mean": 3.18, "tensor": [[3.28, -0.06, 0], [0.06, 3.28, 0], [0, 0, 2.97]]}, {"site": "O1", "mean": -1.37, "tensor": [[-1.26, 0.01, 0], [-0.01, -1.26, 0], [0, 0, -1.61]]}, {"site": "O2", "mean": -1.48, "tensor": [[-1.36, -0.33, -0.01], [-0.31, -1.75, 0.36], [-0.04, 0.35, -1.33]]}]}, "structure": {"cell": {"a": 5.334, "c": 23.062}, "sites": [["Ba", "3a", 0, 0, 0], ["Sr", "3b", 0, 0, 0.5], ["Se", "6c", 0, 0, 0.2548], ["O", "6c", 0, 0, 0.3262], ["O", "18f", 0.0219, 0.3967, 0.4346]], "relaxed_in": "r²SCAN", "starting_structure": "a calculated one from the Alexandria database"}, "ground_state": {"method": "r²SCAN", "program": "dft", "energy_above_hull_meV_per_atom": 52, "magnetic_order": "none"}, "run_times": {"this_property": ["HSE06 single point (12 atoms, 16 k-points): 13 s on 16 vCPUs (Intel Xeon).", "HSE06 DFPT permittivity and Born charges with their ground state (12 atoms, 16 k-points, further k-points of its own for the field's response): 37 s on 16 vCPUs (Intel Xeon).", "Together these used 13 vCPU-minutes."]}}